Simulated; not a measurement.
{"formula": "SmHP4O12", "space_group": "P-1", "property": "Bader charges", "method": {"name": "r²SCAN, with Bader's analysis of the density", "program": "our DFT code", "known_error": "In our tests on ten compounds of lanthanides with 4f in the core, our DFT code's charge on the lanthanide was 0.03 to 0.08 e higher than VASP's, and no other element's differed by more."}, "notes": ["Sites are numbered by element in the order of the structure's list, and are given only where an element's atoms differ by 0.05 e or more.", "A Bader charge is not an oxidation state: in a salt it's usually smaller, and in an alloy it also counts how the atoms share the space.", "Our own script averages the atoms' charges, and gives any maximum of the density on a bond between two like atoms of a non-metal or metalloid to those atoms.", "The remaining notes are on the crystal's structure and ground state.", "Sm is calculated as trivalent, with its 4f electrons held in the core, so their moment and levels are left out. Its PAW file is pslibrary's, regenerated with an added f projector that was set by agreement with VASP.", "Sm's empty 4f level may really lie below the conduction band, and narrow the gap.", "The gap in r²SCAN is usually too narrow, unless a real 4f level lies inside it."], "structure": {"cell": {"a": 7.167, "b": 8.609, "c": 8.88, "alpha": 99.06, "beta": 112.3, "gamma": 106.53}, "sites": [["Sm", "2i", 0.0925, 0.2651, 0.2592], ["H", "2i", 0.4909, 0.8611, 0.7508], ["P", "2i", 0.0714, 0.3799, 0.6569], ["P", "2i", 0.2089, 0.1874, 0.8936], ["P", "2i", 0.3872, 0.7132, 0.4198], ["P", "2i", 0.4249, 0.8706, 0.1522], ["O", "2i", 0.055, 0.0222, 0.7619], ["O", "2i", 0.0979, 0.5616, 0.6972], ["O", "2i", 0.1614, 0.3435, 0.8373], ["O", "2i", 0.1665, 0.3149, 0.5505], ["O", "2i", 0.1818, 0.742, 0.4304], ["O", "2i", 0.1937, 0.8024, 0.0262], ["O", "2i", 0.2364, 0.2116, 0.0706], ["O", "2i", 0.3219, 0.5416, 0.3058], ["O", "2i", 0.4387, 0.2304, 0.4011], ["O", "2i", 0.4449, 0.9387, 0.8116], ["O", "2i", 0.4487, 0.2276, 0.9039], ["O", "2i", 0.4605, 0.8559, 0.3349]], "relaxed_in": "r²SCAN", "starting_structure": "a calculated one from the Materials Project"}, "values": {"mean_charges_e": {"Sm": 2.4, "H": 0.68, "P": 3.89, "O": -1.55}, "charges_of_unlike_sites_e": {"O1": -1.54, "O2": -1.54, "O3": -1.6, "O4": -1.54, "O5": -1.6, "O6": -1.54, "O7": -1.54, "O8": -1.54, "O9": -1.53, "O10": -1.46, "O11": -1.6, "O12": -1.6}, "mean_basin_volumes_Å3": {"Sm": 15.4, "H": 1.4, "P": 2.8, "O": 16.5}}, "ground_state": {"method": "r²SCAN", "program": "our DFT code", "energy_above_hull_meV_per_atom": 0, "magnetic_order_without_4f_moments": "none"}, "notes_on_the_results": {"notes": ["The basins leave out 3% of the cell, where the density is under 0.001 electrons per bohr³."]}, "run_times": {"this_property": ["Our DFT code, r²SCAN single point with Bader charges (36 atoms, 96 k-points): 41 s on 16 vCPUs (AMD EPYC)."]}}